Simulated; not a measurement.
{"formula": "WCo3", "space_group": "P6_3/mmc", "property": "dilute substitutional solute", "of": {"solute": "Zr"}, "method": {"name": "r²SCAN supercell, relaxed in a fixed cell and corrected for its strain", "program": "dft", "known_error": "In pure non-magnetic metals, plain r²SCAN missed 22 measured heats of solution by 0.13 eV on average and up to 0.5, 32 changes of volume by 0.6 Å³ and up to 3.8, with transition metals' the worst, and 18 bindings with a vacancy by 0.07 eV and up to 0.2, and all three heats at saturation were 0.3 to 0.7 eV too high; no compound was checked; no magnet was checked in this functional."}, "notes": ["One atom of Zr took the place of one of W or Co in an antiferromagnetic supercell of 64 atoms that repeats every 9.7 Å, and the atoms were relaxed in the fixed cell. Each of three unlike sites was calculated.", "The values leave out spin–orbit coupling.", "The remaining notes are on the crystal's structure and ground state.", "r²SCAN puts the magnetic metals Cr, Fe and Co too low in energy beside many of their compounds, so one that has been made can seem unstable, most of all where that element is among its competing phases.", "A non-collinear magnetic order, of which none was calculated, may be lower.", "r²SCAN can give a metal moments that are too large, or that the real one lacks, and can choose the wrong order."], "caution": "The crystal's structure or ground state is in some doubt; see the notes after the results.", "values": {"replaces": "W", "heat_of_solution_from_its_element_eV": -0.39, "chemical_potential_of_the_replaced_atom_for_that_heat_from_its_element_eV": 0.0, "heat_of_solution_at_saturation_eV": 0.55, "change_of_volume_Å3_per_solute_atom": 5.4}, "structure": {"cell": {"a": 5.071, "c": 4.131}, "sites": [["W", "2c", "1/3", "2/3", 0.25], ["Co", "6h", 0.8373, 0.6746, 0.25]], "relaxed_in": "r²SCAN", "starting_structure": "a measured one from the Crystallography Open Database"}, "ground_state": {"method": "r²SCAN", "program": "dft", "energy_above_hull_meV_per_atom": 88, "magnetic_order": "antiferromagnetic"}, "notes_on_the_results": {"notes": ["Its heat of solution on W is −0.39 eV, counted from ω-Zr (space group P6/mmm, lower in r²SCAN than its usual form), so dissolving it gives off heat. By these energies the host lies above a mixture of other phases, and so can't grow in equilibrium. The conditions that those would set stand in for its growth, with a chemical potential, counted from the element at 0 K, of 0.00 eV for W. The heat would be 1.77 eV on Co and 1.79 eV on Co. At saturation the heat on W is 0.55 eV, with chemical potentials, counted from the elements at 0 K, of −0.94 eV for Zr and 0.00 eV for W, in equilibrium with elemental Co, elemental W and solid Zr₆Co₂₃ from the Materials Project. The higher the heat at saturation, the less dissolves. The host lies 88 meV per atom above its competing phases of other formulas, and is taken as level with them for the chemical potentials, which is a convention: setting them by the host and some of those phases could move a heat by many times that much.", "With the Zr on W, relaxing moves the nearest atoms: 12 Co by 0.06 Å outwards. The Zr stays on the site, and as nearest neighbours has 12 Co at 2.58 to 2.62 Å. By the cell's stress and the host's bulk modulus, each atom of Zr would swell the crystal by 5.4 Å³, or 47% of a mean atom's volume. For the fixed cell's strain, 0.02 eV has been taken off its energy there. The Zr itself has next to no moment. The cell has a net moment of 0.47 μB.", "On Co the Zr would change the volume by +12.1 Å³, has a moment of 0.11 μB, and has 8 Co at 2.48 to 2.72 Å and 4 W at 2.68 to 2.81 Å. On Co it would change the volume by +12.1 Å³, has next to no moment, and has 8 Co at 2.47 to 2.72 Å and 4 W at 2.72 to 2.82 Å.", "No site between the atoms was calculated. Each cell was relaxed again after the Zr had been pushed 0.3 Å off its place, so that no symmetry could hold it. That gained no more than 0.02 eV. A lower form may still have been missed. Zero-point motion and the entropy of vibrations are left out.", "The remaining notes are on the crystal's structure and ground state.", "In its magnetic order, a distortion strains the crystal by up to 0.6% and shifts atoms by up to 0.01 Å, which is averaged out in the structure that is given."]}, "run_times": {"this_property": ["Choice of a supercell: 3 s on 16 vCPUs (AMD EPYC).", "r²SCAN single point, 9 runs (spin-polarised): from 26 s (16 atoms, 864 k-points) to 3.1 min (64 atoms, 3×3×3 k-mesh) on 16 vCPUs (AMD EPYC), summing to 14 min.", "r²SCAN single point, 3 runs (64 atoms, 6×6×6 k-mesh, spin-polarised): 4.7 to 7.4 min each on 32 vCPUs (AMD EPYC), summing to 18 min.", "r²SCAN relaxation in a fixed cell, 9 runs (64 atoms, 3×3×3 k-mesh, spin-polarised): from 2.6 min (4 steps) to 6.9 min (6 steps) on 16 vCPUs (AMD EPYC), summing to 42 min.", "Together these used 25 vCPU-hours.", "Its runs, timed or not, include those on the perfect crystal, but not any shared ones behind its elements' energies and its competing phases."]}}